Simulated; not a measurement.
{"formula": "TlBa2PaO6", "space_group": "C2/m", "property": "orbital make-up of the electronic states", "method": {"name": "r²SCAN, with Löwdin's projections of the states", "program": "our DFT code", "known_error": "In our tests on 61 crystals, our DFT code and VASP agreed within 0.05 eV on a centre and 1 point on a share nine times in ten, but another choice of orbitals often changes a share by 10 to 60% of itself, and typically moves a centre by 0.1 eV, or by 0.3 for an early metal's d and 0.7 for a metal's p."}, "notes": ["Our DFT code projects the states on free atoms' orbitals, made orthogonal by Löwdin's method, and our own script averages over energy, so counts and shares are approximate.", "A shell's centre is the mean energy of the middle 80% of its filled states, over all its element's atoms, and its marks are the means around their 10% and 90% points. Its count includes its share of the bonds, so a formally empty shell has one too.", "What a shell has below the lowest energy that is counted, as in the 2s bands of N, O and F, is left out, so its count can be short.", "Energies are from the valence-band top, and states are counted down to −12 eV, or −17 for Tl 6s and Ba 5p. A shell may have gaps between its marks, so its centre is a mean and needn't be a level. Weight in a distant band can pull a mark far out, and the centre too.", "In reality the 5f states of Pa are much changed by spin–orbit coupling and by correlation, which are left out, so their figures are only a rough guide.", "The shares of the highest filled and the lowest empty state are means over any states that are degenerate with them. Those within 0.3 eV can differ, since a flatter band nearby can outweigh that state.", "The rest of the states lies in shells that aren't named, such as most elements' outer s, or in no orbital, as between the atoms. Most metals' empty p shells aren't projected on, so their neighbours' counts and shares take in part of that weight.", "The empty d shell of Ba is projected on for the shares, and not for the counts.", "The d shells of Ba and Pa are wide enough to take in part of the neighbours' states, so their weight in the filled states can be too high.", "These states are calculated without spin–orbit coupling, which would split Ba 5p and Tl 6p.", "The remaining notes are on the crystal's structure and ground state.", "Few compounds of Pa have been made, so a missing competing phase is likelier than usual.", "Where empty 5f levels set the gap, that in r²SCAN can be far narrower than a hybrid functional's, and we haven't tested it against measurement.", "With spin–orbit coupling a gap in r²SCAN is usually too narrow, so it needn't be nearer the real one than the gap without."], "values": {"filled_shells": {"Tl 6s": {"electrons_per_atom": 0.8, "centre_eV": -5.47, "lower_mark_eV": -8.3, "upper_mark_eV": -3.8}, "Tl 6p": {"electrons_per_atom": 0.8, "centre_eV": -3.07, "lower_mark_eV": -5.6, "upper_mark_eV": -1.6}, "Ba 5p": {"electrons_per_atom": 5.9, "centre_eV": -11.19, "lower_mark_eV": -11.4, "upper_mark_eV": -10.5}, "Pa 6d": {"electrons_per_atom": 1.8, "centre_eV": -2.94, "lower_mark_eV": -6.5, "upper_mark_eV": -2.2}, "Pa 5f": {"electrons_per_atom": 1.6, "centre_eV": -1.8, "lower_mark_eV": -3.1, "upper_mark_eV": -0.7}, "O 2p": {"electrons_per_atom": 4.9, "centre_eV": -1.94, "lower_mark_eV": -3.8, "upper_mark_eV": -0.7}}, "shares_within_0.3_eV_of_the_valence_band_top_percent": {"O 2p": 80, "Pa 5f": 7, "Ba 5d": 1, "the rest": 11}, "shares_within_0.3_eV_of_the_conduction_band_bottom_percent": {"Tl 6s": 34, "Pa 5f": 27, "O 2p": 21, "Pa 6d": 4, "Ba 5d": 1, "the rest": 13}, "shares_of_the_highest_filled_state_percent": {"O 2p": 80, "Pa 5f": 7, "the rest": 12}, "shares_of_the_lowest_empty_state_percent": {"Tl 6s": 49, "O 2p": 24, "Pa 6d": 14, "the rest": 13}}, "structure": {"cell": {"a": 10.681, "b": 6.156, "c": 6.221, "beta": 125.5}, "sites": [["Tl", "2a", 0, 0, 0], ["Ba", "4i", 0.251, 0, 0.7583], ["Pa", "2d", 0, 0.5, 0.5], ["O", "4i", 0.2567, 0, 0.331], ["O", "8j", 0.0407, 0.2554, 0.7845]], "relaxed_in": "r²SCAN", "starting_structure": "a calculated one from the Alexandria database"}, "ground_state": {"method": "r²SCAN", "program": "our DFT code", "energy_above_hull_meV_per_atom": 0, "magnetic_order": "none"}, "notes_on_the_results": {"notes": ["The highest energy at which Ba 5p holds most of the states is −11.00 eV, and the next band begins 1.00 eV above that."]}, "run_times": {"this_property": ["Our DFT code, r²SCAN single point with density of states, 2 runs (10 atoms, 5×5×5 k-mesh, 11×11×11 k-mesh for the density of states): 20 to 23 s each on 16 vCPUs (Intel Xeon).", "Of these, the runs added for the analysis of the shells (methods run: r²SCAN) used 5.3 vCPU-minutes.", "Of these, the runs added for the analysis of the band edges (methods run: r²SCAN) used 6.1 vCPU-minutes.", "A calculation may also rest on runs that weren't added for it."]}}